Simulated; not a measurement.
{"formula": "Sb2SeS2", "space_group": "C2/m", "property": "Seebeck coefficient against doping and temperature", "of": {"carriers": "holes"}, "method": {"name": "Boltzmann equation at a constant relaxation time, on r²SCAN's bands with spin–orbit coupling and without rVV10", "program": "The DFT code and BoltzTraP2 26.3.1", "known_error": "In our only tests with gaps over 1 eV in r²SCAN, on three oxides and TiCoSb, whose gaps reach 2.2 eV, it fell short of all 14 measured coefficients, typically by a third. Our checks add no k-points between the lines that a note describes, so a value can occasionally be off by several times what they show, above all where many bands cross near an edge, as in a supercell."}, "notes": ["Each mass is that of one parabolic band with as many holes and the same conductivity or Seebeck coefficient. Those are of the holes alone, and count the undoped crystal's own among them.", "The values without an axis are for grains of all orientations side by side. In so low a symmetry the axes are the conductivity's principal ones, which are found anew at each doping and temperature.", "While one sign of carrier conducts, the coefficient depends on how the relaxation time changes with energy, and not on its length. The second set of values has scattering in proportion to the density of states, which in doped crystals missed measurements by more, nearly always falling short, and sometimes had the wrong sign.", "Doping only moves the Fermi level in the static crystal's bands, which is crude at 10²¹ per cm³. Phonon drag and polarons are left out, and whether the crystal can be so doped or so heated isn't calculated.", "The remaining notes are on the crystal's structure and ground state.", "Without spin–orbit coupling, a narrow gap in r²SCAN+rVV10 of a compound of Sb, Te, Hg or Tl can be too wide as well as too narrow."], "caution": "Some of these results are doubtful; see the notes after them.", "values": {"net_doping_per_cm3": [1e+18, 1e+19, 1e+20, 1e+21], "seebeck_coefficient_microvolt_per_K": {"300 K": [510, 314, 146, 72], "600 K": [642, 445, 258, 114], "900 K": [566, 512, 320, 146]}, "seebeck_coefficient_with_scattering_by_density_of_states_microvolt_per_K": {"300 K": [447, 251, 69, 22], "600 K": [546, 349, 159, 44], "900 K": [377, 416, 226, 78]}, "seebeck_coefficient_by_axis_microvolt_per_K": {"best conducting": {"300 K": [502, 306, 136, 82], "600 K": [624, 427, 274, 127], "900 K": [578, 530, 337, 160]}, "second": {"300 K": [517, 322, 154, 59], "600 K": [658, 461, 240, 92], "900 K": [608, 489, 296, 120]}, "third": {"300 K": [529, 335, 169, 80], "600 K": [660, 462, 272, 136], "900 K": [299, 527, 340, 173]}}, "conductivity_over_relaxation_time_1e18_per_ohm_m_s": {"300 K": [0.043, 0.42, 3.6, 21], "600 K": [0.029, 0.29, 2.7, 19], "900 K": [0.025, 0.22, 2.1, 17]}, "conductivity_over_relaxation_time_by_axis_1e18_per_ohm_m_s": {"best conducting": {"300 K": [0.068, 0.67, 5.5, 33], "600 K": [0.041, 0.4, 3.8, 31], "900 K": [0.038, 0.33, 3.2, 28]}, "second": {"300 K": [0.054, 0.54, 4.7, 28], "600 K": [0.04, 0.4, 3.7, 24], "900 K": [0.031, 0.28, 2.7, 20]}, "third": {"300 K": [0.0069, 0.067, 0.61, 3.6], "600 K": [0.0054, 0.054, 0.51, 3.8], "900 K": [0.0065, 0.045, 0.44, 3.8]}}, "undoped_seebeck_coefficient_microvolt_per_K": {"600 K": -336, "900 K": -260}, "undoped_seebeck_coefficient_with_scattering_by_density_of_states_microvolt_per_K": {"600 K": -550, "900 K": -432}, "undoped_seebeck_coefficient_by_axis_microvolt_per_K": {"best conducting": {"600 K": -351, "900 K": -274}, "second": {"600 K": -184, "900 K": -188}, "third": {"600 K": -576, "900 K": -352}}, "undoped_conductivity_over_relaxation_time_1e18_per_ohm_m_s": {"600 K": 0.00027, "900 K": 0.015}, "undoped_conductivity_over_relaxation_time_by_axis_1e18_per_ohm_m_s": {"best conducting": {"600 K": 0.00037, "900 K": 0.024}, "second": {"600 K": 0.00027, "900 K": 0.015}, "third": {"600 K": 0.00015, "900 K": 0.0082}}, "undoped_carriers_of_each_sign_per_cm3": {"600 K": 3100000000000000.0, "900 K": 2.2e+17}, "fermi_level_below_the_valence_band_top_eV": {"300 K": [-0.09, -0.03, 0.05, 0.18], "600 K": [-0.25, -0.13, -0.01, 0.16], "900 K": [-0.45, -0.27, -0.09, 0.13]}, "conductivity_mass_in_electron_masses": {"300 K": [0.65, 0.67, 0.78, 1.3], "600 K": [0.98, 0.99, 1.1, 1.4], "900 K": [1.3, 1.3, 1.3, 1.6]}, "seebeck_mass_in_electron_masses": {"300 K": [1.1, 1.1, 1.3, 2.5], "600 K": [1.6, 1.6, 1.7, 2.1], "900 K": [1.8, 1.8, 1.8, 2.0]}, "highest_power_factor_over_relaxation_time_1e10_W_per_m_K2_s": {"300 K": 11, "600 K": 26, "900 K": 38}, "doping_at_that_power_factor_per_cm3": {"300 K": 9e+20, "600 K": 7e+20, "900 K": 8e+20}, "seebeck_coefficient_at_that_power_factor_microvolt_per_K": {"300 K": 76, "600 K": 138, "900 K": 165}, "with_a_coefficient_of_at_least_100_microvolt_per_K": {"highest_power_factor_over_relaxation_time_1e10_W_per_m_K2_s": {"300 K": 8.8}, "doping_at_that_power_factor_per_cm3": {"300 K": 3e+20}, "seebeck_coefficient_at_that_power_factor_microvolt_per_K": {"300 K": 100}}, "gap_of_these_bands_eV": 1.07}, "structure": {"cell": {"a": 14.634, "b": 3.837, "c": 9.518, "beta": 96.96}, "sites": [["Sb", "4i", 0.0069, 0, 0.2867], ["Sb", "4i", 0.2497, 0, 0.6925], ["Se", "4i", 0.358, 0, 0.4966], ["S", "4i", 0.1495, 0, 0.1654], ["S", "4i", 0.4315, 0, 0.1451]], "relaxed_in": "r²SCAN+rVV10", "starting_structure": "a calculated one from the Alexandria database"}, "ground_state": {"method": "r²SCAN+rVV10", "program": "dft", "energy_above_hull_meV_per_atom": 57, "magnetic_order": "none"}, "notes_on_the_results": {"notes": ["The undoped crystal's own electrons and holes change the coefficient by 10 μV/K or more up to 10¹⁸ per cm³ at 900 K, and the second set's often at heavier doping and lower temperature too. Those values hang on the gap, and on giving electrons and holes the same relaxation time. r²SCAN usually makes a gap too narrow. HSE06 gives these bands a gap of 1.36 eV.", "The bands have a gap of 1.07 eV, against a gap of 1.12 eV without spin–orbit coupling.", "Within 0.3 eV of their top, the valence bands have maxima at a point near k = (0.83, 0, −0.27) (2 valleys) and at the zone-boundary point k = (1, 0, −0.5) (one valley, 0.18 eV lower). Here k is in the reciprocal axes of the conventional cell. Valleys with a barrier of under 15 meV between them count as one. Where two bands cross, the interpolation can make the crossing look like a valley.", "The sums count the calculated bands' states within 1.2 eV of the band edges, with BoltzTraP2's limit on the Fermi function's argument (fd._FD_XMAX) set to 60. For the second set, our script finds the mean squared velocity at each energy in bins of 0.005 meV, on up to eight randomly shifted k-meshes.", "BoltzTraP2 interpolated the bands from 1,420 k-points that symmetry leaves distinct, and misses further points near the edges by about 1 meV. The crystal's lattice planes lie up to 9.4 Å apart, so each k-point near a band edge was put on a line of 12 across the zone, at right angles to those planes. As a check, the sums were repeated with lines of half as many, and with a Fourier series that is smoother from one line to the next, each time with other random shifts. That changes the given tables of Seebeck coefficients and conductivities by 1% or less, with a coefficient's size taken as at least 86 μV/K and at most 500.", "The undoped values hang on the gap, and the coefficient above all on the assumption that electrons and holes have the same relaxation time. At 600 K they hold only for a perfect crystal, since a real one's defects can outnumber so few carriers. At 300 K so few carriers cross the gap that they aren't given.", "The highest power factor is sought among the dopings of 10¹⁷ to 10²¹ per cm³ that give the coefficient the carriers' own sign, and leave the Fermi level within 0.5 eV of the gap. At 300 K its coefficient is under 100 μV/K in size, so the carriers' own conduction of heat would leave a poor thermoelectric.", "The remaining notes are on the crystal's structure and ground state.", "The crystal's relaxation began in space group P-1 with 10 atoms in the primitive cell, and ended within 0.03 Å of the higher symmetry of space group C2/m.", "Started from a learned potential's guess instead, DFT relaxes the crystal into another form, with space group C2/m and 25.88 Å³ per atom, which is 13 meV per atom lower, and which the energy above the hull doesn't count."]}, "run_times": {"this_property": ["r²SCAN single point (10 atoms, 36 k-points): 8 s on 4 vCPUs (AMD EPYC).", "r²SCAN single point (10 atoms, 150 k-points): 12 s on 16 vCPUs (AMD EPYC).", "r²SCAN single point with band energies, 2 runs (10 atoms, 36 k-points): 9 s (bands at 155 k-points) and 9 s (bands at 74 k-points) on 16 vCPUs (AMD EPYC).", "r²SCAN single point with band energies, 2 runs (10 atoms, 36 k-points): 10 s (bands at 15 k-points) and 15 s (bands at 30 k-points) on 4 vCPUs (AMD EPYC).", "r²SCAN+SOC single point with band energies, 3 runs (10 atoms, 36 k-points): from 18 s (bands at 76 k-points) to 2.6 min (bands at 273 k-points) on 16 vCPUs, summing to 3.5 min.", "r²SCAN+SOC single point with band energies, 4 runs (10 atoms, 36 k-points, bands at 211 k-points): 1.7 to 2.3 min each on 16 vCPUs (Intel Xeon), summing to 7.7 min.", "BoltzTraP2, band interpolation and Boltzmann transport, 3 runs (10 atoms, 9 bands): from 24 s (1,420 irreducible k-points) to 35 s (1,018 irreducible k-points) on 4 vCPUs (AMD EPYC), summing to 90 s.", "BoltzTraP2, band interpolation and search for valleys (10 atoms, 9 bands, 582 irreducible k-points): 4 s on 4 vCPUs (Intel Xeon).", "Together these used 3.3 vCPU-hours."]}}